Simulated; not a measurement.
{"formula": "Sc2AsP", "space_group": "P4/mmm", "property": "orbital make-up of the electronic states", "method": {"name": "r²SCAN, with Löwdin's projections of the states", "program": "our DFT code", "known_error": "In our tests on 61 crystals, our DFT code and VASP agreed within 0.05 eV on a centre and 1 point on a share nine times in ten, but another choice of orbitals often changes a share by 10 to 60% of itself, and typically moves a centre by 0.1 eV, or by 0.3 for an early metal's d and 0.7 for a metal's p."}, "notes": ["Our DFT code projects the states on free atoms' orbitals, made orthogonal by Löwdin's method, and our own script averages over energy, so counts and shares are approximate.", "A shell's centre is the mean energy of the middle 80% of its filled states, over all its element's atoms, and its marks are the means around their 10% and 90% points. Its count includes its share of the bonds, so a formally empty shell has one too.", "Energies are from the Fermi level, and states are counted down to −17 eV. A shell may have gaps between its marks, so its centre is a mean and needn't be a level. Weight in a distant band can pull a mark far out, and the centre too.", "Densities of states are of both spins, and are converged to about 5%, except beside narrow peaks and in dips. Those at the Fermi level are averaged over about 0.1 eV, so beside a steep edge they take in its tail.", "The rest of the states lies in shells that aren't named, such as most elements' outer s, or in no orbital, as between the atoms. Most metals' empty p shells aren't projected on, so their neighbours' counts and shares take in part of that weight.", "The d shell of Sc is wide enough to take in part of the neighbours' states, so its weight in the filled states and at the Fermi level can be too high."], "caution": "The crystal's structure or ground state is in some doubt; see the notes after the results.", "values": {"filled_shells": {"Sc 3d": {"electrons_per_atom": 1.8, "centre_eV": null, "lower_mark_eV": null, "upper_mark_eV": -1.2}, "As 4s": {"electrons_per_atom": 1.6, "centre_eV": -10.76, "lower_mark_eV": -11.4, "upper_mark_eV": -9.6}, "As 4p": {"electrons_per_atom": 4.1, "centre_eV": -2.64, "lower_mark_eV": -4.2, "upper_mark_eV": -1.3}, "P 3p": {"electrons_per_atom": 4.1, "centre_eV": -2.57, "lower_mark_eV": -4.1, "upper_mark_eV": -1.3}}, "states_at_the_fermi_level_per_eV_per_atom": 0.11, "mean_states_per_eV_per_atom_in_ranges_from_the_fermi_level": {"−1.5 to 0 eV": 0.29, "−0.3 to 0 eV": 0.09, "0 to 0.3 eV": 0.1, "0 to 1.5 eV": 0.25}, "shares_at_the_fermi_level_percent": {"Sc 3d": 59, "As 4p": 18, "P 3p": 18, "the rest": 4}, "states_at_the_fermi_level_per_eV_per_atom_of_its_element": {"Sc 3d": 0.13, "As 4s": 0.0, "As 4p": 0.081, "P 3p": 0.081}}, "structure": {"cell": {"a": 3.817, "c": 5.398}, "sites": [["Sc", "1a", 0, 0, 0], ["Sc", "1d", 0.5, 0.5, 0.5], ["As", "1b", 0, 0, 0.5], ["P", "1c", 0.5, 0.5, 0]], "relaxed_in": "r²SCAN", "starting_structure": "a calculated one from the Alexandria database"}, "ground_state": {"method": "r²SCAN", "program": "our DFT code", "energy_above_hull_meV_per_atom": 11, "magnetic_order": "none"}, "notes_on_the_results": {"notes": ["Part of Sc 3d lies far down, among the s bands, which pull its lower mark down to −7.5 eV, and can pull its centre too, which comes out at −2.55 eV, so neither is given as a value.", "Within 1.5 eV of the Fermi level the density of states, per eV and atom and averaged over about 0.1 eV, is highest (0.80) at the lower end of that range. Within 1.5 eV of the Fermi level it is lowest (0.089) at −0.05 eV.", "The remaining notes are on the crystal's structure and ground state.", "Another structure of this formula, one from Alexandria in space group R-3m, lies 7 meV per atom below the crystal."]}, "run_times": {"this_property": ["Our DFT code, r²SCAN single point with density of states (4 atoms, 567 k-points, 3,468-point k-mesh for the density of states): 9 s on 4 vCPUs (AMD EPYC)."]}}